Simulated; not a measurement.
{"formula": "YPdSb", "space_group": "F-43m", "property": "second-order optical susceptibility", "method": {"name": "r²SCAN perturbation theory to third order, for the electrons at low frequency with the ions held", "program": "The DFT code, with our own scripts for the figures over directions", "known_error": "The error of these figures isn't known, since our tests against measurement counted no such run."}, "notes": ["The response has local fields but no excitons, and keeps r²SCAN's own gap, which is about 0.3 eV on its k-mesh, though a mesh can miss the band edges.", "A direction in square brackets is a lattice vector's.", "The values leave out spin–orbit coupling."], "caution": "Some of these results are doubtful; see the notes after them.", "values": {"powder_d_pm_per_V": null, "largest_d_with_pump_and_harmonic_polarised_alike_pm_per_V": null}, "structure": {"cell": {"a": 6.575}, "sites": [["Y", "4a", 0, 0, 0], ["Pd", "4c", 0.25, 0.25, 0.25], ["Sb", "4b", 0.5, 0.5, 0.5]], "relaxed_in": "r²SCAN", "starting_structure": "a calculated one from the Materials Project"}, "ground_state": {"method": "r²SCAN", "program": "dft", "energy_above_hull_meV_per_atom": 0, "magnetic_order": "none"}, "notes_on_the_results": {"notes": ["This run failed a check, so its figures are only in these notes, as calculated, and aren't given as values. In r²SCAN the gap is only 0.29 eV, under our limit of 0.3 eV, below which a response of third order may be far off.", "d = χ⁽²⁾/2 in pm/V, with x, y and z along a, b and c: d₁₄ = −278, and symmetry gives the rest.", "Kurtz and Perry's root mean square over orientations, as for a powder, is 235 pm/V. With the pump and its harmonic polarised alike, d reaches 321 pm/V, along [111].", "The electrons' refractive index at low frequency is 3.961. Miller's ratio, the powder's d over the cube of the mean susceptibility of 14.7, is 0.074 pm/V. The run bounds its own numerical error at 0.04 pm/V in an entry of d.", "The remaining notes are on the crystal's structure and ground state.", "Without spin–orbit coupling, a narrow gap in r²SCAN of a compound of Sb, Te, Hg or Tl can be too wide as well as too narrow."]}, "run_times": {"this_property": ["r²SCAN DFPT Raman tensors and χ⁽²⁾ with their ground state (3 atoms, 5×5×5 k-mesh, 9×9×9 k-mesh for the density and further k-points of its own for the field's response): 2.0 min on 16 vCPUs (AMD EPYC)."]}}